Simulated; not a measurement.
{"formula": "MnTiO3", "space_group": "R-3", "property": "relaxed structure and ground state", "method": {"name": "vdW-DF2", "program": "VASP 6.6.1", "in_general": "The crystal is relaxed with density functional theory in VASP, a plane-wave PAW code, using vdW-DF2, a nonlocal van der Waals functional, with spin. DFT starts from a learned potential's guess (PET-MAD or PET-OMat) where that lies near the starting structure, and from the starting structure too where the guess goes far. A few collinear magnetic orders are tried wherever a moment survives, and the relaxation keeps the starting symmetry unless such an order lowers it. All this is at 0 K, for perfectly ordered crystals, without zero-point energy, spin–orbit coupling or a Hubbard U. VASP gives the energies, forces and stresses, and our own optimiser moves the atoms and the cell, with the stress corrected for the finite cutoff.", "caveats": ["This functional's exchange is a GGA's, which makes a magnetic insulator's gap far too narrow, or closes it. In our test rev-vdW-DF2 gave NiCl₂ 1.0 eV, where HSE06 gave 4.2."]}, "notes": ["This functional's exchange is a GGA's, which makes a magnetic insulator's gap far too narrow, or closes it. In our test rev-vdW-DF2 gave NiCl₂ 1.0 eV, where HSE06 gave 4.2."], "structure": {"cell": {"a": 5.218, "c": 14.562}, "sites": [["Mn", "6c", 0, 0, 0.1417], ["Ti", "6c", 0, 0, 0.3541], ["O", "18f", 0.0135, 0.3711, 0.9221]], "relaxed_in": "vdW-DF2", "starting_structure": "a measured one from the Crystallography Open Database", "before_relaxation": {"space_group": "R-3", "cell": {"a": 5.139, "c": 14.286}, "sites": [["Mn", "6c", 0, 0, 0.1398], ["Ti", "6c", 0, 0, 0.3522], ["O", "18f", 0.0133, 0.3759, 0.9241]]}}, "values": {"volume_Å3_per_atom": 11.45, "density_g_per_cm3": 4.38, "formation_energy_eV_per_atom": -2.743, "band_gap_eV": 1.35, "least_direct_gap_eV": 1.43, "magnetic_order": "antiferromagnetic", "net_spin_moment_μB_per_formula_unit": 0.0, "largest_atomic_spin_moment_μB": 3.96}, "measured": ["Measured at an unlisted temperature: a = 5.139 Å and c = 14.286 Å (Liferovich and Mitchell, Physics and Chemistry of Minerals, 2005; COD 9007384). The relaxed volume is 5.1% larger. In the measured cell, the relaxed fractional coordinates put every atom within 0.04 Å of its measured place."], "notes_on_the_results": {"notes": ["Relaxed MnTiO₃: space group R-3, 10 atoms in the primitive cell, 11.45 Å³ per atom, 4.38 g/cm³", "Neighbours: Mn has 6 O (3 at 2.12 and 3 at 2.31 Å) [MnO₆ octahedron, angles 74 to 102°]. Ti has 6 O (3 at 1.91 and 3 at 2.16 Å) [TiO₆ octahedron, uneven bonds, angles 80 to 102°]. O has 2 Ti at 1.91 and 2.16 Å and 2 Mn at 2.12 and 2.31 Å. The shortest Ti–Ti distance is 3.07 Å, Mn–Ti 3.09 Å and Mn–Mn 3.10 Å.", "Formation energy: −2.743 eV per atom, from antiferromagnetic γ-Mn (space group I4/mmm, not its usual form), hcp Ti (space group P6_3/mmc) and O₂ molecules.", "Magnetism: antiferromagnetic, with no net moment. Spins are opposed in all of the Mn–Mn pairs at 3.10 Å and in all at 4.13 Å. The spins form alternating (012) layers, 1.7 to 2.2 Å apart. The moments within atomic spheres, whose radii are about 0.4 of each atom's shortest bond and so grow with it, are Mn ±3.96 μB.", "This is the lowest state found from eight collinear starts. On the structure relaxed from parallel spins, rougher runs with fewer k-points give the states these energies in meV per Mn, by the share of Mn–Mn pairs that are opposed: this order (all at 3.13 Å and all at 4.04 Å), −65; all at 3.13 Å and none at 4.04 Å, −63; 2/3 at 3.13 Å and none at 4.04 Å, −52; 2/3 at 3.13 Å and all at 4.04 Å, −48; parallel, 0. With each relaxed and with the full k-points, this state lies 69 meV per Mn below parallel spins. The list leaves out further states, from −33 up.", "Band gap (vdW-DF2): 1.35 eV, indirect, from a point near k = (0.44, −0.06, 0.8) to the zone-boundary point k = (0, 0.5, 1). The least direct gap is 1.43 eV, at a point near k = (0.1, 0.39, 0.44). Here k is in the reciprocal axes of the conventional cell."]}, "run_times": {"this_calculation": ["VASP, vdW-DF2 single point, 6 runs (10 atoms, spin-polarised): from 39 s (50 k-points, light settings) to 3.1 min (200 k-points) on 16 vCPUs, summing to 8.6 min.", "VASP, vdW-DF2 single point, 6 runs (20 atoms, spin-polarised, light settings): from 70 s (25 k-points) to 4.3 min (32 k-points) on 32 vCPUs, summing to 13 min.", "The learned potential PET-OMat, finite-difference Hessian to precondition DFT's relaxation, 2 runs (10 atoms): 9 to 14 s each on 4 vCPUs (Intel Xeon).", "VASP, vdW-DF2 relaxation, 2 runs (10 atoms, 50 k-points, spin-polarised): 3.3 min (4 steps) and 4.4 min (5 steps) on 16 vCPUs.", "VASP, vdW-DF2 single point with band energies (10 atoms, 200 k-points, bands at 158 k-points, spin-polarised): 6.0 min on 16 vCPUs (Intel Xeon).", "Together these used 13 vCPU-hours."]}}